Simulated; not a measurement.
{"formula": "YNi3Co4O12", "space_group": "Im-3", "property": "electric field gradients and quadrupole couplings", "method": {"name": "r²SCAN+U (U = 2.4 eV on Ni and 2.3 eV on Co)", "program": "our DFT code", "known_error": "In our tests on 74 crystals, none a known magnet or with a U, 83 quadrupole couplings lay typically 10% from the measured ones, but small ones can be far off, and in four salts with nearly degenerate d orbitals Fe's Mössbauer splittings were mostly 1.6 to 3 times too large."}, "notes": ["The gradients are for atoms at rest. Vzz is the tensor's principal value of largest size. A coupling is the size of eQVzz/h, for the isotope's tabulated quadrupole moment Q (Stone, IAEA, INDC(NDS)-0833, 2021).", "The gradient at Ni is less sure than the known error says. In our repeats of gradients over 0.3 × 10²¹ V/m² that passed our other checks, our DFT code's and VASP's sizes differed by over a quarter at 17 of 48 sites of Ni and 12 of 44 of Ir, against 4% of all others.", "The remaining notes are on the crystal's structure and ground state.", "A non-collinear magnetic order, of which none was calculated, may be lower.", "In our tests on oxides, the gap in r²SCAN with a U missed measured ones by 0.5 eV on average, and was about as often too wide as too narrow.", "r²SCAN+U can choose the wrong magnetic order, or give one to a crystal that really has none."], "caution": "The crystal's structure or ground state is in some doubt; see the notes after the results.", "values": {"sites": {"Y": {"Vzz_1e21_V_per_m2": 0.095, "asymmetry": 0.63}, "Ni": {"Vzz_1e21_V_per_m2": 14.0, "asymmetry": 0.14, "isotope": "61Ni", "quadrupole_coupling_size_MHz": 54.9, "highest_NQR_line_MHz": 27.5}, "Co": {"Vzz_1e21_V_per_m2": -1.34, "asymmetry": 0.61, "Vzz_axis": "at 44° to its shortest bond (to O)", "isotope": "59Co", "quadrupole_coupling_size_MHz": 13.6, "highest_NQR_line_MHz": 2.8}, "O": {"Vzz_1e21_V_per_m2": -11.2, "asymmetry": 0.06, "isotope": "17O", "quadrupole_coupling_size_MHz": 6.94, "highest_NQR_line_MHz": 2.08}}}, "structure": {"cell": {"a": 7.111}, "sites": [["Y", "2a", 0, 0, 0], ["Ni", "6b", 0, 0.5, 0.5], ["Co", "8c", 0.25, 0.25, 0.25], ["O", "24g", 0, 0.1761, 0.3064]], "relaxed_in": "r²SCAN+U (U = 2.4 eV on Ni and 2.3 eV on Co)", "starting_structure": "a calculated one from the Open Quantum Materials Database"}, "ground_state": {"method": "r²SCAN+U", "program": "our DFT code", "energy_above_hull_meV_per_atom": 68, "magnetic_order": "ferrimagnetic"}, "notes_on_the_results": {"notes": ["By Löwdin's projections, Co's d orbitals hold 7.22 electrons, and dxy + dx²−y² − (dxz + dyz)/2 − dz² is −0.02, with z along the axis of Vzz. These counts move charge from anions to cations, so they compare only between sites with like neighbours, and to about 0.03 electron. A positive imbalance makes Vzz more positive, but uneven p orbitals, which aren't counted, often outweigh it.", "The gradients are those of the magnetic state, whose order, uneven filling of the orbitals or slight distortion can give a site a gradient or an asymmetry that the structure's symmetry forbids. Where it makes a site's atoms differ, the largest is given. Vzz runs from −11.2 to −10.8 at O. An NQR line leaves out the hyperfine field of that order, which would split it.", "The remaining notes are on the crystal's structure and ground state.", "The electrons with a U may settle in several states, and this is the lowest that a search found in this cell."]}, "run_times": {"this_property": ["Our DFT code, r²SCAN+U single point with electric field gradients (20 atoms, 6×6×6 k-mesh, spin-polarised): 81 s on 16 vCPUs (Intel Xeon).", "Our DFT code, r²SCAN+U single point (20 atoms, 6×6×6 k-mesh, spin-polarised): 50 s on 16 vCPUs (Intel Xeon).", "Together these used 35 vCPU-minutes."]}}